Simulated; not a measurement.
{"formula": "CsKHgF6", "space_group": "P3m1", "property": "magnetic ground state among collinear orders", "method": {"name": "r²SCAN", "program": "dft", "known_error": "On insulators without a U in our tests, it told rightly whether a magnet has a net moment or is an antiferromagnet in 124 of 135, missed measured ordered moments by 0.4 μB on average, and gave an order to 9 of 22 that really have none. Its competing phases and elements may have used any of our builds. Put on one zero, their energies agreed within 0.13 meV per atom in nine of ten, but about one magnetic run in fifty ended in another state."}, "notes": ["The moments are spins alone, and a site's is that within a sphere whose radius is about 0.4 of its atom's shortest bond.", "A label such as F2 counts that element's sites, in the structure's order.", "The values with spin–orbit coupling rest on a further run, with no atom moved and the spins started along c. All the others leave it out.", "The gap of a halide in r²SCAN is typically 25 to 35% too narrow, by our tests."], "caution": "Some of these results are doubtful; see the notes after them.", "structure": {"cell": {"a": 6.184, "c": 4.84}, "sites": [["Cs", "1a", 0, 0, 0], ["K", "1b", "1/3", "2/3", 0.4458], ["Hg", "1c", "2/3", "1/3", 0.7151], ["F", "3d", 0.4982, 0.5018, 0.9318], ["F", "3d", 0.8288, 0.1712, 0.4798]], "relaxed_in": "r²SCAN", "starting_structure": "a calculated one from the Alexandria database"}, "values": {"magnetic_order": "antiferromagnetic", "kind_of_order_is_decided_in_this_method": true, "net_moment_μB_per_formula_unit": 0.0, "site_moments_μB": {"Hg": [0.57, -0.57], "F2": [0.24, -0.24], "F1": [0.23, -0.23]}, "with_spin_orbit": {"sizes_of_spin_moments_μB": {"Hg": 0.57, "F": 0.23}}, "without_it_on_the_same_k_points": {"sizes_of_spin_moments_μB": {"Hg": 0.57, "F": 0.23}}, "list_of_orders": [{"order": "the ground state's order (spins opposed in all of the Hg–Hg pairs at 4.83 Å and 2/3 at 6.19 Å)", "energy_meV_per_magnetic_atom": -3.8}, {"order": "spins opposed in none of the Hg–Hg pairs at 4.83 Å and 2/3 at 6.19 Å", "energy_meV_per_magnetic_atom": -3.6}, {"order": "parallel spins", "energy_meV_per_magnetic_atom": 0}, {"order": "spins opposed in all of the Hg–Hg pairs at 4.83 Å and none at 6.19 Å", "energy_meV_per_magnetic_atom": 0.6}]}, "ground_state": {"method": "r²SCAN", "program": "dft", "energy_above_hull_meV_per_atom": 14}, "notes_on_the_results": {"notes": ["By their coarse meshes of k-points, the list's energies can be several meV off.", "The crystal's relaxation began in space group P3 with 9 atoms in the primitive cell, and ended within 0.03 Å of the higher symmetry of space group P3m1.", "Spins are opposed in all of the Hg–Hg pairs at 4.84 Å and in 2/3 at 6.18 Å. The spins form alternating (011) layers, 3.6 Å apart.", "This is the lowest state found from five collinear starts. The list's distances and energies, per Hg, are from rougher runs with fewer k-points, on the structure relaxed from parallel spins. With the two compared states relaxed and with the full k-points, this state lies 3.9 meV per Hg below parallel spins. The list leaves out the state without moments, which lies at +544."]}}